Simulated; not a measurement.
{"formula": "Sr2CaO3", "space_group": "P-3m1", "property": "phonon spectrum", "method": {"name": "harmonic phonons by finite displacements in r²SCAN", "program": "The DFT code for the forces and phonopy 4.13 for the interpolation, with our own scripts for the force constants and sums", "known_error": "In our tests of r²SCAN on insulators without moments, the highest optical frequency at Γ, without any longitudinal shift, was typically 1.3% from the measured one (91 crystals) and the entropy at 298 K 1.2% (62), with nine in ten within about 6 and 4%, but one soft polar mode was 30% too low."}, "notes": ["The force constants are from frozen waves at 8 distinct wavevectors, on a superlattice that is at least 14 Å across.", "The LO–TO splitting is from Born charges and ε∞ found by perturbation theory with r²SCAN.", "The optical frequencies at Γ are without the shift of the longitudinal modes.", "The sums over the modes are given whether or not the crystal survives to each temperature, and leave out anharmonicity and thermal expansion.", "An instability between the calculated wavevectors could be missed, as could a weak one to a uniform strain.", "The Debye temperature is that of a Debye spectrum with the same mean frequency, and can lie far from the usual one, which rests on the sound waves.", "The dispersion's lines are in the reciprocal axes of the conventional cell, and run from Γ up to the wave that doubles the primitive cell. A point with * is interpolated, which is least sure for the lowest branches, and can make a real mode imaginary. At ζ = 0 the longitudinal modes have their shift for that direction.", "The remaining notes are on the crystal's structure and ground state.", "The gap in r²SCAN is typically 20 to 30% too narrow, by our tests."], "values": {"has_imaginary_modes": false, "highest_frequency_cm-1": 505, "optical_frequencies_at_gamma_cm-1": [100, 100, 128, 128, 200, 223, 231, 231, 268, 272, 272, 273, 273, 460, 477], "highest_longitudinal_frequency_at_gamma_cm-1": 505, "frequencies_at_zone_boundary_cm-1": {"A": [63, 63, 73, 73, 108, 131, 132, 132, 245, 245, 245, 245, 280, 286, 286, 449, 484, 503], "L": [116, 116, 122, 143, 172, 191, 199, 227, 260, 272, 277, 279, 286, 292, 306, 355, 380, 447], "M": [119, 119, 128, 131, 172, 173, 220, 228, 258, 260, 271, 275, 282, 286, 305, 357, 421, 425]}, "dispersion_cm-1": {"(ζ, 0, 0)": {"ζ = 0": [0, 0, 0, 100, 100, 128, 128, 200, 223, 231, 268, 272, 272, 273, 273, 460, 477, 497], "ζ = 1/8*": [49, 50, 83, 104, 116, 135, 144, 199, 229, 237, 264, 269, 274, 277, 278, 447, 460, 493], "ζ = 1/4": [85, 89, 113, 139, 149, 151, 166, 213, 240, 251, 263, 264, 280, 283, 284, 408, 430, 477], "ζ = 3/8*": [108, 115, 120, 140, 166, 170, 202, 228, 260, 261, 264, 269, 277, 287, 299, 366, 414, 451], "ζ = 1/2": [119, 119, 128, 131, 172, 173, 220, 228, 258, 260, 271, 275, 282, 286, 305, 357, 421, 425]}, "(ζ, ζ, 0)": {"ζ = 0": [0, 0, 0, 100, 100, 128, 128, 200, 223, 231, 268, 272, 272, 273, 273, 460, 477, 497], "ζ = 1/6*": [94, 106, 123, 147, 147, 168, 171, 219, 239, 258, 263, 277, 280, 285, 287, 406, 407, 468], "ζ = 1/4": [116, 131, 138, 158, 168, 198, 201, 235, 242, 269, 278, 282, 289, 300, 320, 370, 374, 431], "ζ = 1/3*": [125, 125, 149, 180, 180, 192, 222, 234, 234, 277, 277, 286, 304, 320, 320, 377, 380, 380], "ζ = 1/2": [119, 119, 128, 131, 172, 173, 220, 228, 258, 260, 271, 275, 282, 286, 305, 357, 421, 425]}, "(0, 0, ζ)": {"ζ = 0": [0, 0, 0, 100, 100, 128, 128, 200, 231, 231, 255, 272, 272, 273, 273, 460, 474, 505], "ζ = 1/8*": [18, 18, 30, 98, 98, 129, 129, 191, 232, 232, 260, 266, 266, 278, 278, 458, 476, 505], "ζ = 1/4*": [36, 36, 60, 91, 91, 130, 130, 172, 234, 234, 259, 259, 270, 282, 282, 453, 480, 504], "ζ = 3/8*": [52, 52, 81, 81, 89, 132, 132, 149, 239, 239, 252, 252, 277, 285, 285, 450, 483, 504], "ζ = 1/2": [63, 63, 73, 73, 108, 131, 132, 132, 245, 245, 245, 245, 280, 286, 286, 449, 484, 503]}}, "density_of_states": {"bin_width_cm-1": 40, "percent_of_modes": [0, 2, 10, 15, 12, 8, 22, 15, 3, 4, 5, 4, 1]}, "mean_frequency_cm-1": 243, "mean_frequency_by_element_cm-1": {"Sr": 151, "Ca": 214, "O": 314}, "debye_temperature_of_the_mean_frequency_K": 466, "widest_gap_cm-1": 0, "zero_point_energy_meV_per_atom": 45.2, "vibrational_free_energy_meV_per_atom": {"50 K": 45, "100 K": 43, "200 K": 31, "298 K": 10, "600 K": -96, "1000 K": -295}, "vibrational_entropy_J_per_K_mol_atoms": {"50 K": 1.3, "100 K": 6.1, "200 K": 16.7, "298 K": 25.0, "600 K": 41.3, "1000 K": 53.7}, "isochoric_heat_capacity_J_per_K_mol_atoms": {"50 K": 3.5, "100 K": 11.0, "200 K": 19.2, "298 K": 22.0, "600 K": 24.1, "1000 K": 24.6}, "isochoric_specific_heat_at_298_K_J_per_g_K": 0.501, "mean_on_site_force_constant_N_per_m": {"Sr": 135, "Ca": 120, "O": 99}, "rms_displacement_along_one_axis_at_298_K_Å": {"Sr": 0.074, "Ca": 0.079, "O": 0.084}, "rms_displacement_along_one_axis_at_0_K_Å": {"Sr": 0.038, "Ca": 0.047, "O": 0.06}, "rms_displacement_by_axis_at_298_K_Å": {"Sr": {"c": 0.075, "perpendicular to c": 0.073}, "Ca": {"c": 0.074, "perpendicular to c": 0.081}, "O": {"c": 0.084, "perpendicular to c": 0.084}}}, "structure": {"cell": {"a": 3.561, "c": 8.746}, "sites": [["Sr", "2d", "1/3", "2/3", 0.327], ["Ca", "1a", 0, 0, 0], ["O", "1b", 0, 0, 0.5], ["O", "2d", "1/3", "2/3", 0.8459]], "relaxed_in": "r²SCAN", "starting_structure": "a calculated one from the Open Quantum Materials Database"}, "ground_state": {"method": "r²SCAN", "program": "dft", "energy_above_hull_meV_per_atom": 25, "magnetic_order": "none"}, "notes_on_the_results": {"notes": ["The zone's boundary is listed only where a wave doubles the cell. The softest mode there has 90% of its kinetic energy on Sr and 10% on O, and moves the atoms mostly perpendicular to c. Sr moves furthest.", "The spectrum has no gap wider than 6 cm⁻¹."]}, "run_times": {"this_property": ["r²SCAN single point, 26 runs: from 7 s (6 atoms, 192 k-points) to 23 s (12 atoms, 96 k-points) on 4 vCPUs (AMD EPYC), summing to 7.6 min.", "r²SCAN single point, 22 runs (24 atoms, 48 k-points): 11 to 18 s each on 16 vCPUs (AMD EPYC), summing to 5.1 min.", "r²SCAN DFPT permittivity and Born charges with their ground state (6 atoms, 144 k-points, further k-points of its own for the field's response): 14 s on 4 vCPUs (AMD EPYC).", "phonopy, phonon spectrum and thermal properties from given force constants (6 atoms): 2 s on 4 vCPUs (AMD EPYC).", "phonopy, phonon density of states from given force constants (6 atoms): 1 s on 4 vCPUs (AMD EPYC).", "phonopy, phonon dispersion from given force constants (6 atoms): 1 s on 4 vCPUs (AMD EPYC).", "Together these used 1.9 vCPU-hours."]}}